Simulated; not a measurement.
{"formula": "SrNiBN", "space_group": "P4/nmm", "property": "optical response and colour of a metal", "method": {"name": "r²SCAN", "program": "dft", "known_error": "In our tests on 21 metals, its reflectance near 633 nm missed the measured one by 4 percentage points in the median, but by 19 to 28 in copper, TiN and AuAl₂, and in an earlier test by 38 in VN."}, "notes": ["The spectrum is that of independent particles, without local fields or spin–orbit coupling. The free electrons' damping isn't calculated, but taken as 0.1 eV. The transitions between bands are smeared by 0.1 eV, and their lifetimes, which would smooth peaks and dips, are left out.", "A reflectance is a flat surface's at normal incidence, and the colour is that of its mirror reflection in daylight. They and ε are means over polarisations. The film is free-standing and has that mean ε, and the sunlight is AM1.5G. The sphere is far smaller than the wavelength, and a value for a range is a mean over photon energy."], "caution": "Some of these results are doubtful; see the notes after them.", "structure": {"origin_choice": 2, "cell": {"a": 3.699, "c": 7.689}, "sites": [["Sr", "2c", 0.25, 0.25, 0.3312], ["Ni", "2a", 0.75, 0.25, 0], ["B", "2c", 0.25, 0.25, 0.8602], ["N", "2c", 0.25, 0.25, 0.6798]], "relaxed_in": "r²SCAN", "starting_structure": "a calculated one from the Open Quantum Materials Database"}, "values": {"unscreened_plasma_energy_of_free_electrons_eV": null, "polarisation_of_plasmon_and_onset": "none, as they are those of the mean ε", "lowest_plasmon_eV": null, "interband_onset_eV": null, "reflectance_percent": {"450 nm": 36, "550 nm": 41, "633 nm": 43, "650 nm": 43}, "permittivity_at_633_nm": {"ε1": 5.6, "ε2": 12}, "interband_ε2": {"0.5 eV": 26, "0.75 eV": 12, "1 eV": 9.1, "1.25 eV": 9.8, "1.5 eV": 9.9, "2 eV": 11, "3 eV": 7.7, "5 eV": 3.7}, "colour_CIELAB": {"L*": 70, "a*": 0, "b*": 7, "C*": 7}, "sunlight_absorbed_by_an_opaque_piece_percent": 59, "daylight_through_a_10_nm_film_percent": 39, "width_of_hyperbolic_range_eV": 0.0, "absorption_of_a_small_sphere_in_water_um2_per_um3": {"400 to 700 nm": 22, "700 to 1350 nm": 6.1}, "mean_interband_ε2_from_800_to_2500_nm": 11}, "ground_state": {"method": "r²SCAN", "program": "dft", "energy_above_hull_meV_per_atom": 29, "magnetic_order": "none"}, "notes_on_the_results": {"notes": ["In this method it is a semimetal, whose few free carriers depend on how the Fermi level is smeared. Their plasma energy comes out about 0.9 eV (1.1 across c and 0.6 along c), which is too rough to count as a value, and the plasmon gets none either.", "Up to 8 eV, the mean ε₂ of the transitions between bands has a local peak of 12 at 1.9 eV. It is already over 1 at 0.3 eV, the lowest energy that is looked at, so no onset is given.", "The absorption of a small sphere of it in water has no strong, clear peak between 0.5 and 5 eV. The sphere's plasmon needs ε₁ near −3.5 and a small ε₂.", "From 5.65 eV to 6.92 eV, ε₁ is negative for one polarisation and positive for another, and that is the widest of several such stretches. But to count as hyperbolic it has to be larger in size than ε₂ in both, and no such range is 0.05 eV wide. Within that stretch it comes nearest at 6.32 eV, where ε is 2.4 + 3.9i across c and −0.87 + 3.9i along c.", "The remaining notes are on the crystal's structure and ground state.", "The ground state's bands, in r²SCAN, touch or overlap only slightly, and that functional can close a real gap."]}, "run_times": {"this_property": ["r²SCAN single point with independent-particle optics (8 atoms, 576 k-points, 92 bands, k·p interpolation between the k-points): 51 s on 4 vCPUs (AMD EPYC)."]}}